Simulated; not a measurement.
{"formula": "Cs3(B12H12)Br", "space_group": "R-3m", "property": "surface energy and band edges", "of": {"face": "(1 0 -1 1)", "termination": "half a plane of Cs2Br, with H at 0.82 Å beneath it as cut"}, "method": {"name": "r²SCAN on a slab, with HSE06 for the band edges that are marked so", "program": "dft", "known_error": "In our tests on ten faces, ionisation energies were on average 0.4 eV off in HSE06 and 0.8 in r²SCAN, and up to 1.1 and 1.7 too low (MgO), and seven faces' affinities 0.3 and 0.4 eV off on average, and up to 0.9 and 1.2; the surface energy is untested."}, "notes": ["The band edges are the crystal's own, and leave out the face's states in the gap.", "The cut leaves half of one plane on each side, and a face that ends in a whole plane can have very different values.", "The cut breaks 19.1 Cs–H (3.11 to 3.40 Å) and 5.7 Cs–Br (3.62 Å) bonds per nm², besides 5.7 H–Br (3.52 Å) contacts, for the two new faces together.", "The slab is bare and stoichiometric. A learned potential (PET-OMat) chose its cut and starting positions, from which r²SCAN relaxed it, with its middle held. A reconstruction may have been missed.", "The remaining notes are on the crystal's structure and ground state.", "The gap in r²SCAN is typically 20 to 30% too narrow, by our tests."], "caution": "Some of these results are doubtful; see the notes after them.", "values": {"surface_energy_J_per_m2": 0.26, "ionisation_energy_eV": 5.79, "electron_affinity_eV": 0.4, "ionisation_energy_hse06_eV": 6.3, "electron_affinity_hse06_eV": 0.26, "gap_at_face_eV": 4.64, "filled_surface_states_above_valence_top_eV": 0.26, "empty_surface_states_below_conduction_bottom_eV": 0.49, "tensile_surface_stress_averaged_over_directions_N_per_m": -0.1, "outer_atoms_move_out_from_slab_middle_A": {"Cs": -0.35, "Br": 0.25}}, "structure": {"cell": {"a": 10.498, "c": 11.839}, "sites": [["Cs", "9d", 0.5, 0, 0.5], ["B", "18h", 0.0564, 0.9436, 0.3866], ["B", "18h", 0.0912, 0.9088, 0.5269], ["H", "18h", 0.0966, 0.9034, 0.3067], ["H", "18h", 0.1559, 0.8441, 0.5469], ["Br", "3a", 0, 0, 0]], "relaxed_in": "r²SCAN", "starting_structure": "a calculated one from the Materials Project", "slab": {"atoms": 168, "thickness_A": 21.6, "surface_cell": {"a": 9.95, "b": 10.5, "gamma": 90.0}}}, "ground_state": {"method": "r²SCAN", "program": "dft", "energy_above_hull_meV_per_atom": 0, "magnetic_order": "none"}, "notes_on_the_results": {"notes": ["Those differ slightly, which adds to the error of any difference between the runs, and can by itself fail a check.", "The lowest of the face's empty states lies only 0.89 eV under the vacuum level, and so may reach well outside the face.", "Another cut of this face gives 0.19 J/m², as the mean of its two sides.", "Another cut of this face, which the learned potential puts about as low or lower, wasn't calculated to the end or failed a check."]}, "run_times": {"this_property": ["The learned potential PET-OMat, first guess at the structure, which DFT may not use (28 atoms): 9 s on 4 vCPUs (AMD EPYC).", "The learned potential PET-OMat, screening and relaxations of candidate slabs, 4 runs: from 89 s (at most 128 atoms, 1 face) to 5.8 min (at most 128 atoms, 10 faces) on 16 vCPUs, summing to 14 min.", "r²SCAN relaxation in a fixed cell, 8 runs (cell with vacuum): from 29 s (112 atoms, 6 k-points, 5 steps) to 2.9 min (168 atoms, 6 k-points, 5 steps) on 16 vCPUs, summing to 8.8 min.", "r²SCAN single point, 16 runs: from 5 s (56 atoms, 24 k-points) to 84 s (140 atoms, 6 k-points, cell with vacuum) on 16 vCPUs, summing to 12 min.", "r²SCAN single point, 3 runs (28 atoms): from 19 s (30 k-points) to 21 s (36 k-points) on 4 vCPUs (Intel Xeon), summing to 60 s.", "r²SCAN single point with band energies, 4 runs (cell with vacuum): from 77 s (84 atoms, 9 k-points, bands at 17 k-points) to 5.7 min (168 atoms, 6 k-points, bands at 17 k-points) on 16 vCPUs (Intel Xeon), summing to 11 min.", "r²SCAN single point with band energies (28 atoms, 3×3×3 k-mesh, bands at 1 k-point): 10 s on 4 vCPUs (Intel Xeon).", "HSE06 single point with band energies (28 atoms, 3×3×3 k-mesh, bands at 3 k-points): 21 s on 16 vCPUs (Intel Xeon).", "HSE06 single point, 4 runs (cell with vacuum): from 32 s (112 atoms, 2 k-points) to 3.6 min (112 atoms, 4 k-points) on 16 vCPUs, summing to 7.0 min.", "r²SCAN single point, 2 runs (84 atoms, cell with vacuum): 72 s (9 k-points) and 6.8 min (64 k-points) on 16 vCPUs (Intel Xeon).", "Together these used 17 vCPU-hours.", "These runs were for 5 cuts of its faces together."]}}